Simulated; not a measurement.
{"fragment": "BH2N(CH3)2", "formula": "BC2H8N", "face": "W(110)", "about": "Part of a network of reactions for the thermal atomic layer deposition of W on itself. The slab was cut from the crystal at rev-vdW-DF2's lattice (a = 3.172 Å), and is 6.7 Å thick, with its lowest 50% of atoms held. In rev-vdW-DF2's tests of this slab with Cl, CO and an adatom, a finer k-mesh than the energies' moved an energy of adsorption by up to 0.04 eV (2.1%), a wider cell (where the site was the same) by 0.010 eV (0.5%), and more held layers by 0.02 eV (0.8%), where the percentages are of those energies' mean size.", "method": "Plane-wave PAW DFT. rev-vdW-DF2 made the structures and vibrations, from starts that learned potentials proposed, and r²SCAN+rVV10, optB88-vdW and RPBE are single points on those structures. optB88-vdW is close kin to rev-vdW-DF2, so their agreement shows little, and RPBE has no dispersion, so it binds large fragments too weakly. A star marks what is adsorbed. Each fragment is alone in its cell on a clean face, where a film that grows is crowded and rough. Energies are electronic, with no zero-point energy unless they say so. The slab is W64, with its lowest 32 atoms held, in a cell of 1.14 nm² by 25 Å, with a dipole correction. Its k-mesh is 3×3 for structures and 3×3 for energies, which are extrapolated from a Gaussian smearing of 0.2 eV. Each energy had a search for lower electronic states. rev-vdW-DF2's also tested for a magnet, and the other methods have spin only where it found one. Free molecules and solids were relaxed in rev-vdW-DF2 too, in cells and meshes of their own, and each method has one cutoff for them and the slab. Atoms count as bonded within 1.22 times the sum of their covalent radii plus 0.1 Å, and hollows of different stacking aren't told apart. Wavenumbers are with the slab held still, so by the reduced mass the stretch of a bond to one of its atoms is too low, by up to about half where that atom is much the lighter.", "search": "The learned potential PET-MAD relaxed 112 starts, which were made by docking it at random sites. It then tried 64 changes to the lowest. Another learned potential relaxed 144 more starts. DFT relaxed 2 of the proposed structures.", "known_errors": ["Against 9 binding energies of H, O and small molecules on Ru, Rh and Ir, derived from measurements, the mean absolute error was 0.33 eV (29% of the mean size) in rev-vdW-DF2, 0.49 (43%) in r²SCAN+rVV10, 0.33 (29%) in optB88-vdW and 0.29 (25%) in RPBE. In rev-vdW-DF2, all of them were too strong. RPBE's error is mostly that of NH₃ and two alkanes, which it binds too weakly or not at all. In rev-vdW-DF2, 7 differences between them of over 0.2 eV (0.61 on average) were 25% off, and 100% had the right sign. So rev-vdW-DF2 missed our pass mark (0.2 eV and 25%, with differences under 50% off and 85% right in sign). Trends between faces are barely tested. No measured case had a halogen, a precursor or a large ligand, or was on Mo or a compound.", "A random 75 early fragments were searched again, about three times as hard and from another seed. In rev-vdW-DF2 that found a state over 0.1 eV lower (3% of a mean formation energy) in 6 of them, by at most 0.8 eV. The larger ones among them had had about 50 to 65 starts on PET-MAD, where later ones have 112."], "first_starts_that_became_something_else_on_PET-MAD": {"BN(CH3)2* + 2 H*": 5, "BHN(CH3)2* + H*": 4}, "adsorption_energy_eV": {"reaction": "BH2N(CH3)2(g) → BH2N(CH3)2*", "rev-vdW-DF2": -2.74, "r²SCAN+rVV10": -3.13, "optB88-vdW": -2.58, "RPBE": -1.59, "range": "1.54 eV, 61% of their mean size (0.55 eV without RPBE)", "signs": "agree"}, "formation_energy_eV": {"reaction": "BH3(g) + NH3(g) + 2 CH4(g) → BH2N(CH3)2* + 3 H2(g)", "rev-vdW-DF2": -2.52, "r²SCAN+rVV10": -2.65, "optB88-vdW": -2.38, "RPBE": -0.88, "range": "1.77 eV, 84% of their mean size (0.27 eV without RPBE)", "signs": "agree"}, "desorption": {"about": "Whole, by detailed balance with an ideal gas, assuming that every collision sticks with no barrier, on 15 sites a nm². It may react sooner. The adsorbate's atoms vibrate harmonically on a rigid slab, with imaginary modes and those under 50 cm⁻¹ raised to that, which understates the entropy of what is loosely bound.", "°C": [200, 300, 400], "rev-vdW-DF2_zero_point_change_on_adsorbing_eV": -0.0, "free_energy_of_adsorption_at_10_Pa_eV": {"rev-vdW-DF2": [-1.38, -1.1, -0.81], "r²SCAN+rVV10": [-1.78, -1.49, -1.21], "optB88-vdW": [-1.23, -0.94, -0.66], "RPBE": [-0.24, 0.05, 0.33]}, "log10_rate_constant_per_s": {"rev-vdW-DF2": [-10.7, -5.7, -2.1], "r²SCAN+rVV10": [-14.9, -9.1, -5.1], "optB88-vdW": [-9.0, -4.3, -1.0], "RPBE": [1.5, 4.4, 6.4], "range": [16.4, 13.5, 11.5], "range_without_RPBE": [5.9, 4.8, 4.1]}}, "in_rev-vdW-DF2": {"bonded": "B to 3 W; H to 1 W (×2); N to 1 W", "bonds_to_the_slab_Å": {"B1–W(s)": [2.3, 2.34, 2.4], "H2–W(s)": [1.97], "H3–W(s)": [1.94], "N4–W(s)": [2.27]}, "own_bonds_Å": {"B1–H2": 1.3, "B1–H3": 1.3, "B1–N4": 1.52, "N4–C5": 1.48, "N4–C9": 1.48}, "bader_charge_e": -0.65, "bader_charges_e": {"B1": 1.05, "N4": -1.35, "C5": 0.3, "C9": 0.31}, "work_function_eV": {"clean": 5.02, "with_it": 4.23}, "d_band_centre_of_the_bonded_atoms_when_clean_eV": 0.0, "largest_move_of_a_slab_atom_Å": 0.1, "wavenumbers_cm-1": "81 131 168 232 259 270 288 377 450 497 526 680 790 881 979 1005 1074 1105 1131 1206 1228 1315 1375 1392 1407 1424 1431 1442 1798 1871 2867 2904 2932 2974 3002 3008", "poses_and_their_eV_above_it_on_the_structures_mesh": [["B to 3 W; H to 1 W (×2); N to 1 W", 0.0], ["B to 3 W; H to 1 W (×2); N to 1 W", 0.16]], "structure_Å": "B1 0.00 0.00 1.68; H2 -0.21 -1.24 1.97; H3 -1.06 0.71 1.94; N4 1.23 0.61 2.32; C5 1.04 1.83 3.14; H6 2.00 2.35 3.25; H7 0.65 1.55 4.14; H8 0.32 2.50 2.65; C9 2.13 -0.32 3.04; H10 3.13 0.13 3.14; H11 1.72 -0.53 4.05; H12 2.21 -1.27 2.50; W(s) 1.55 0.92 0.10; W(s) -0.27 -1.66 0.05; W(s) -1.28 0.98 0.03"}, "run_times": ["a search for a fragment's poses with the learned potential PET-MAD (76 atoms): 312 s on 16 vCPUs (AMD EPYC).", "relaxations with a learned potential, and not DFT (76 atoms): 23 s on one shared H100.", "rev-vdW-DF2 relaxation of a slab, 3 runs (64 to 76 atoms): 78 to 274 s each on 16 vCPUs (AMD EPYC, Intel Xeon).", "rev-vdW-DF2 single point on a slab, with a search for lower electronic states, 3 runs (64 to 76 atoms): 122 to 322 s each on 16 vCPUs (AMD EPYC, Intel Xeon).", "r²SCAN+rVV10 single point on a slab, with a search for lower electronic states, 2 runs (64 to 76 atoms): 151 to 369 s each on 16 vCPUs (AMD EPYC, Intel Xeon).", "optB88-vdW single point on a slab, with a search for lower electronic states, 2 runs (64 to 76 atoms): 45 to 79 s each on 16 vCPUs (AMD EPYC).", "RPBE single point on a slab, with a search for lower electronic states, 2 runs (64 to 76 atoms): 29 to 40 s each on 16 vCPUs (AMD EPYC).", "rev-vdW-DF2 force constants of an adsorbate by finite differences in the DFT code, 2 runs (76 atoms): 1,148 to 1,233 s each on 16 vCPUs (AMD EPYC)."]}